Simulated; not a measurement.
{"formula": "VRh2Pt", "space_group": "Ama2", "property": "orbital make-up of the electronic states", "method": {"name": "r²SCAN, with Löwdin's projections of the states", "program": "our DFT code", "known_error": "In our tests on 61 crystals, our DFT code and VASP agreed within 0.05 eV on a centre and 1 point on a share nine times in ten, but another choice of orbitals often changes a share by 10 to 60% of itself, and typically moves a centre by 0.1 eV, or by 0.3 for an early metal's d and 0.7 for a metal's p."}, "notes": ["Our DFT code projects the states on free atoms' orbitals, made orthogonal by Löwdin's method, and our own script averages over energy, so counts and shares are approximate.", "A shell's centre is the mean energy of the middle 80% of its filled states, over all its element's atoms, and its marks are the means around their 10% and 90% points. Its count includes its share of the bonds, so a formally empty shell has one too.", "Energies are from the Fermi level, and states are counted down to −12 eV, or −17 for V 3d. A shell may have gaps between its marks, so its centre is a mean and needn't be a level. Weight in a distant band can pull a mark far out, and the centre too.", "Densities of states are of both spins, and are converged to about 5%, except beside narrow peaks and in dips. Those at the Fermi level are averaged over about 0.1 eV, so beside a steep edge they take in its tail.", "The rest of the states lies in shells that aren't named, such as most elements' outer s, or in no orbital, as between the atoms. Most metals' empty p shells aren't projected on, so their neighbours' counts and shares take in part of that weight.", "These states are calculated without spin–orbit coupling, which would split Pt 5d."], "structure": {"cell": {"a": 4.315, "b": 9.432, "c": 5.423}, "sites": [["V", "4b", 0.25, 0.1685, 0], ["Rh", "4b", 0.25, 0.1681, 0.4913], ["Rh", "4b", 0.25, 0.4171, 0.7444], ["Pt", "4b", 0.25, 0.4143, 0.248]], "relaxed_in": "r²SCAN", "starting_structure": "a calculated one from the Open Quantum Materials Database"}, "values": {"filled_shells": {"V 3d": {"electrons_per_atom": 3.8, "centre_eV": -2.48, "lower_mark_eV": -5.5, "upper_mark_eV": -0.6}, "Rh 4d": {"electrons_per_atom": 8.2, "centre_eV": -3.24, "lower_mark_eV": -5.7, "upper_mark_eV": -1.0}, "Pt 5d": {"electrons_per_atom": 8.8, "centre_eV": -4.39, "lower_mark_eV": -6.3, "upper_mark_eV": -1.6}}, "states_at_the_fermi_level_per_eV_per_atom": 0.78, "mean_states_per_eV_per_atom_in_ranges_from_the_fermi_level": {"−1.5 to 0 eV": 0.89, "−0.3 to 0 eV": 0.58, "0 to 0.3 eV": 0.85, "0 to 1.5 eV": 1.41}, "shares_at_the_fermi_level_percent": {"Rh 4d": 54, "V 3d": 23, "Pt 5d": 18, "the rest": 5}, "states_at_the_fermi_level_per_eV_per_atom_of_its_element": {"V 3d": 0.72, "Rh 4d": 0.83, "Pt 5d": 0.55}}, "ground_state": {"method": "r²SCAN", "program": "our DFT code", "energy_above_hull_meV_per_atom": 1, "magnetic_order": "none"}, "notes_on_the_results": {"notes": ["Within 1.5 eV of the Fermi level the density of states, per eV and atom and averaged over about 0.1 eV, is highest (1.83) at +1.05 eV. Within 1.5 eV of the Fermi level it is lowest (0.53) at −0.20 eV."]}, "run_times": {"this_property": ["Our DFT code, r²SCAN single point with density of states (8 atoms, 8×8×8 k-mesh, 2,940-point k-mesh for the density of states): 23 s on 16 vCPUs (AMD EPYC)."]}}